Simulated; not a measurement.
{"molecule": "MoMe6", "what": "How hexamethylmolybdenum ionises, takes up an electron and breaks into ions, in the gas", "formula": "C6H18Mo", "ligands": {"Me": "methyl"}, "about": "Each species is calculated as one molecule in vacuum, in its lowest form found. Molecules are chosen to fill series, and some have never been made.", "series": ["The ions of MoX6, in the gas", "The ions of MoMeₙ, in the gas", "The ions of MoMe₆₋ₙFₙ, in the gas", "The ions of MoMe₆₋ₙClₙ, in the gas", "Ions by the loss of X from MoX6, in the gas", "Ions by the loss of Me from MoMeₙ, in the gas"], "method": {"program": "PySCF 2.15.1, with density fitting. Our own code converges most of its orbitals, by direct minimisation, moves the atoms, and does some of its sums in a faster order.", "structures": "Relaxed in ωB97X-D3(BJ) and def2-TZVP (def2-SVP on C and H past 12 atoms), with core potentials beyond Kr, and with diffuse s and p functions for an anion. Differences of its forces gave the harmonic vibrations. Hirshfeld's charges and spins rest on spherical, spin-restricted Hartree–Fock atoms in their ground configurations, with fractional fillings.", "search": "A neutral's shapes, conformers and spins were searched with the learned potential OrbMol-v2, and then with DFT. Each ion was relaxed in its likely spins, first in def2-SVP, from the neutral's structure, from forms that the potential proposed and, with up to 8 atoms, from stretched and bent ones. It's the lowest form that any start reached, even if its bonds changed. Other isomers weren't searched for, and may lie lower.", "energies": "Differences of single points on those structures, with all electrons and scalar relativity (X2C), in x2c-TZVPPall with diffuse s, p and d functions (on H, x2c-TZVPall with a diffuse s). Each electronic state is the lowest found in ωB97X-D3(BJ), and the other methods start from it. Open shells are unrestricted, and so is a singlet where that was found to lower it. The main method is ωB97M-V, whose VV10 term is added after convergence, and B2GP-PLYP is a double hybrid. Each species has the spin that is lowest in ωB97M-V, unless all three other functionals put another lower. PBE0, and r²SCAN more so, tend to spread a hole or an extra electron too widely, which makes such ions too stable. An anion counts only if it holds its electron, in ωB97M-V and at its own structure, since the energy of one that doesn't depends on the basis.", "CCSD(T)": "On BHandHLYP's determinant of the same state, in x2c-QZVPPall with diffuse s to f functions (on H, x2c-TZVPPall with diffuse s and p). The empty orbitals are cut to the natural ones with fillings over about 10⁻⁴, and MP2 adds the rest. The valence is correlated, with the outer core of groups 1 to 12 and the filled d shell of groups 13 and 14. It isn't extrapolated to a complete basis.", "shared_terms": "Every method's value includes the same spin–orbit shift, from two-component X2C with Boettger's screening, in a split-valence basis, with 30% exact and 70% non-collinear Slater exchange, whose spin part is scaled where a transition metal's spin would otherwise change. In tests that scaling itself lowered a state by up to 0.14 eV (2% of an ionisation energy), and which states had it isn't recorded. The shift can also miss much of a degenerate level's lowering, which matters most in small radicals of heavy metals. Adiabatic values and thresholds are for 0 K, with the same unscaled zero-point energies. Vertical ones have none. An affinity is positive where the anion lies below the neutral.", "neutrals_whose_search_was_refined_in_PBE0-D3(BJ)_in_dft": ["MoMe6", "MoMe5", "CH3"]}, "checks_against_measurements": ["On 24 measured vertical ionisation energies of transition metals' compounds (d⁰ and d¹⁰ halides and oxides, metallocenes and two carbonyls), ωB97M-V is off by a mean of 0.22 eV (2.3%), which passes the limit of 5% that was set beforehand, as do its trends. It had no case like this one, so this counts as unchecked.", "On 23 measured adiabatic ionisation energies of transition metals' compounds (small oxides, carbonyls, Cp compounds and three monofluorides), ωB97M-V is off by a mean of 0.22 eV (2.9%), which passes the limit of 5% that was set beforehand, as do its trends. It had no case like this one, so this counts as unchecked.", "On 36 measured adiabatic electron affinities of transition metals' compounds (mostly oxides and carbonyls, with only two halides), ωB97M-V is off by a mean of 0.20 eV (9.8%), which passes the limit of 12% that was set beforehand, as do its trends. It had no case like this one, so this counts as unchecked.", "On 14 measured vertical detachment energies (two thirds of them of metal halides' closed-shell anions), ωB97M-V is off by a mean of 0.13 eV (2.7%), but that is too few to judge. It gave no value for 1 more. Its mean signed error is -2.0%, and its largest is 0.22 eV. Its differences between related molecules are 17% off, and 5 of the 5 that are clearly not zero have the right sign. The other methods' mean errors are PBE0-D3(BJ) 11.1% on 14, r²SCAN-D4 15.0% on 14, B2GP-PLYP-D3(BJ) 5.4% on 14, CCSD(T) 1.2% on 14.", "On 16 measured thresholds of dissociative ionisation (of halomethanes, three hydrides and three carbonyls), ωB97M-V is off by a mean of 0.25 eV (2.1%), which passes the limit of 3% that was set beforehand, as do its trends. It had no case like this one, so this counts as unchecked.", "Vertical affinities and the other thresholds have no check of their own."], "check_of_the_search": "120 of these molecules, of up to 25 atoms, were drawn at random and calculated again from other starts, with twice the search. Of 63 main-group ones, 59 kept their ionisation energies and adiabatic affinity within 0.05 eV (about 0.5% of an ionisation energy), and in 1 a value changed by over 0.2 eV or only one search found the ion. Of 57 with a transition metal, 54 kept their ionisation energies and adiabatic affinity within 0.05 eV (about 0.5% of an ionisation energy), and in none a value changed by over 0.2 eV or only one search found the ion.", "check_in_a_second_code": "Psi4 1.11 repeated ωB97M-V's single points for 56 small molecules drawn at random, from its own first guess and with no search for the electronic state. Of 99 adiabatic ionisation energies and affinities, 88 agree within 0.02 eV (about 0.2% of an ionisation energy, or 1% of an affinity), and 9 differ by over 0.1 eV. In 8 of those Psi4's total energies are the higher, as they would be if it stopped in a higher state. The median difference is 0.3 meV. ", "doubts": ["Some of these results are doubtful; see the notes after them."], "ionisation": {"vertical_ionisation_energy": {"eV": {"ωB97M-V": 8.73, "PBE0-D3(BJ)": 8.44, "r²SCAN-D4": 8.27, "B2GP-PLYP-D3(BJ)": 8.71, "CCSD(T)": 8.72}, "agreement": "They agree on its sign, and span 0.46 eV (5% of ωB97M-V's).", "of_which_eV": {"spin–orbit": -0.01}}, "adiabatic_ionisation_energy": {"the_ion_is": "loosely held pieces", "eV": {"ωB97M-V": 5.35, "PBE0-D3(BJ)": 5.28, "r²SCAN-D4": 5.47, "B2GP-PLYP-D3(BJ)": 5.66, "CCSD(T)": 5.78}, "agreement": "They agree on its sign, and span 0.50 eV (9% of ωB97M-V's).", "of_which_eV": {"zero-point": -0.08, "spin–orbit": 0.0}}, "the_ion's_relaxation_from_the_neutral's_structure_in_ωB97M-V_eV": -3.3, "the_orbital_that_is_emptied_in_ωB97M-V": {"percent_on": {"C 2p": 67, "Mo 4d": 17, "H 1s": 7, "C 2s": 6}, "rms_radius_Å": 2.1, "without_that_electron_it_is_a": "doublet"}, "notes": ["MoMe6⁺ has 2 stretched or broken Mo–C bonds (3.24, 4.11 Å) and 1 new C–C contact at a bonding distance (1.53 Å). Without the long bonds, its pieces are C4H12Mo (Hirshfeld charge +0.90) and C2H6 (Hirshfeld charge +0.10).", "A spectrum is unlikely to show the adiabatic value, since that form is so unlike the neutral, and a barrier may lie between them.", "In the search's def2-SVP, the lowest form with the neutral's bonds is a doublet 2.6 eV higher, which may not be a minimum."]}, "attachment": {"vertical_electron_affinity": {"eV": {"ωB97M-V": 1.18, "PBE0-D3(BJ)": 1.06, "r²SCAN-D4": 0.92, "B2GP-PLYP-D3(BJ)": 0.96}, "agreement": "They agree on its sign, and span 0.26 eV (22% of ωB97M-V's).", "no_value": {"CCSD(T)": "Its run crashed, or ran out of time or memory."}, "of_which_eV": {"spin–orbit": 0.0}}, "adiabatic_electron_affinity": {"eV": {"ωB97M-V": 2.0, "PBE0-D3(BJ)": 1.82, "r²SCAN-D4": 1.73, "B2GP-PLYP-D3(BJ)": 1.73}, "agreement": "They agree on its sign, and span 0.27 eV (14% of ωB97M-V's).", "no_value": {"CCSD(T)": "Its run crashed, or ran out of time or memory."}, "of_which_eV": {"zero-point": 0.16, "spin–orbit": 0.0}}, "anion's_vertical_detachment_energy": {"eV": {"ωB97M-V": 2.21, "PBE0-D3(BJ)": 2.11, "r²SCAN-D4": 2.0, "B2GP-PLYP-D3(BJ)": 2.06}, "agreement": "They agree on its sign, and span 0.21 eV (10% of ωB97M-V's).", "no_value": {"CCSD(T)": "Its run crashed, or ran out of time or memory."}, "of_which_eV": {"spin–orbit": 0.0}}, "the_ion's_relaxation_from_the_neutral's_structure_in_ωB97M-V_eV": -0.65, "the_extra_electron's_orbital_in_the_relaxed_anion_in_ωB97M-V": {"percent_on": {"Mo 4d": 88, "H 1s": 9}, "rms_radius_Å": 1.4, "without_that_electron_it_is_a": "singlet"}}, "breaking": {"a_threshold_is": "The least energy that an electron has to bring, for two parts at rest in their lowest forms. An ion can appear later than that, since no barrier or rate of breaking is calculated, and attachment happens only at the molecule's resonances, which aren't calculated either. A negative threshold means that the step gives out energy. To break a bond into neutrals or an ion pair, an electron usually has to excite the molecule first, which can take several eV more than the energy given. Only the breaks that are listed were calculated, and another, such as one within a ligand or the loss of H2 or HX, may need less.", "breaks": [{"parts": [{"species": "MoMe5", "name": "pentamethylmolybdenum", "spins": {"MoMe5": "doublet", "MoMe5⁺": "triplet", "MoMe5⁻": "triplet"}, "in_ωB97M-V_eV": {"adiabatic ionisation energy, to MoMe5⁺ (rearranged)": 6.43, "adiabatic electron affinity": 1.29}, "notes": ["MoMe5⁺ has 1 new Mo–H contact at a bonding distance (2.04 Å) and 1 new C–C contact at a bonding distance (1.53 Å).", "In the search's def2-SVP, the lowest form with the neutral's bonds is a singlet 0.7 eV higher, which may not be a minimum."]}, {"species": "CH3", "name": "methyl radical", "spins": {"CH3": "doublet", "CH3⁺": "singlet", "CH3⁻": "singlet"}, "in_ωB97M-V_eV": {"adiabatic ionisation energy": 9.74, "adiabatic electron affinity": 0.05}}], "thresholds": [{"bond dissociation energy at 0 K": "MoMe6 → MoMe5 + CH3", "eV": {"ωB97M-V": 0.91, "PBE0-D3(BJ)": 0.84, "r²SCAN-D4": 0.81, "B2GP-PLYP-D3(BJ)": 1.05, "CCSD(T)": 1.09}, "agreement": "They agree on its sign, and span 0.28 eV (31% of ωB97M-V's).", "of_which_eV": {"zero-point": -0.31, "spin–orbit": 0.0}}, {"dissociative ionisation": "e⁻ + MoMe6 → MoMe5⁺ (rearranged) + CH3 + 2 e⁻", "eV": {"ωB97M-V": 7.34, "PBE0-D3(BJ)": 7.23, "r²SCAN-D4": 7.35, "B2GP-PLYP-D3(BJ)": 7.68, "CCSD(T)": 7.79}, "agreement": "They agree on its sign, and span 0.56 eV (8% of ωB97M-V's).", "of_which_eV": {"zero-point": -0.24, "spin–orbit": 0.0}, "dissociation_energy_of_MoMe6⁺_into_these_in_ωB97M-V_eV": 1.99}, {"dissociative ionisation": "e⁻ + MoMe6 → MoMe5 + CH3⁺ + 2 e⁻", "eV": {"ωB97M-V": 10.64, "PBE0-D3(BJ)": 10.83, "r²SCAN-D4": 10.96, "B2GP-PLYP-D3(BJ)": 10.82, "CCSD(T)": 10.9}, "agreement": "They agree on its sign, and span 0.32 eV (3% of ωB97M-V's).", "of_which_eV": {"zero-point": -0.26, "spin–orbit": 0.0}, "dissociation_energy_of_MoMe6⁺_into_these_in_ωB97M-V_eV": 5.29}, {"dissociative attachment": "e⁻ + MoMe6 → MoMe5⁻ + CH3", "eV": {"ωB97M-V": -0.38, "PBE0-D3(BJ)": -0.23, "r²SCAN-D4": -0.16, "B2GP-PLYP-D3(BJ)": 0.02, "CCSD(T)": -0.1}, "agreement": "They leave its sign open, as one is within 0.05 eV of zero, and span 0.40 eV (105% of ωB97M-V's).", "of_which_eV": {"zero-point": -0.47, "spin–orbit": 0.0}, "dissociation_energy_of_MoMe6⁻_into_these_in_ωB97M-V_eV": 1.62}, {"dissociative attachment": "e⁻ + MoMe6 → MoMe5 + CH3⁻", "eV": {"ωB97M-V": 0.86, "PBE0-D3(BJ)": 0.91, "r²SCAN-D4": 0.94, "B2GP-PLYP-D3(BJ)": 1.1, "CCSD(T)": 1.04}, "agreement": "They agree on its sign, and span 0.24 eV (28% of ωB97M-V's).", "of_which_eV": {"zero-point": -0.34, "spin–orbit": 0.0}, "dissociation_energy_of_MoMe6⁻_into_these_in_ωB97M-V_eV": 2.86}, {"ion pair": "e⁻ + MoMe6 → MoMe5⁺ (rearranged) + CH3⁻ + e⁻", "eV": {"ωB97M-V": 7.29, "PBE0-D3(BJ)": 7.3, "r²SCAN-D4": 7.48, "B2GP-PLYP-D3(BJ)": 7.73, "CCSD(T)": 7.74}, "agreement": "They agree on its sign, and span 0.45 eV (6% of ωB97M-V's).", "of_which_eV": {"zero-point": -0.28, "spin–orbit": 0.0}}]}], "notes": ["In ωB97M-V the lowest dissociative ionisation here is e⁻ + MoMe6 → MoMe5⁺ (rearranged) + CH3 + 2 e⁻, at 7.34 eV. It's the lowest in the other methods too.", "Of the thresholds given, the lowest whose ion keeps its own bonds is e⁻ + MoMe6 → MoMe5 + CH3⁺ + 2 e⁻, at 10.64 eV.", "In ωB97M-V the lowest dissociative attachment here is e⁻ + MoMe6 → MoMe5⁻ + CH3, at -0.38 eV. It's the lowest in the other methods too."]}, "structures": [{"species": "MoMe6", "spin": "singlet", "in_ωB97X-D3(BJ)": {"parts": [{"part": "Mo", "count": 1, "Hirshfeld_charge_e": 0.73}, {"part": "Me", "count": 3, "distances_Å": {"Mo–C": 2.163}, "Hirshfeld_charge_e": -0.12}, {"part": "Me", "count": 3, "distances_Å": {"Mo–C": 2.109}, "Hirshfeld_charge_e": -0.12}], "angles_degrees": {"C–Mo–C": [75, 76, 96, 129, 135]}, "zero_point_energy_eV": 5.978, "atoms_Å": "Mo 0.000 0.000 0.000; C -0.596 0.441 -2.032; H -0.205 1.458 -2.211; H -0.081 -0.251 -2.718; H -1.669 0.431 -2.253; C 1.827 0.090 -1.050; H 1.956 -0.813 -1.669; H 2.577 0.058 -0.236; H 2.011 0.981 -1.665; C -1.708 -1.279 -0.355; H -2.054 -1.693 0.606; H -1.301 -2.108 -0.961; H -2.562 -0.841 -0.884; C -1.710 1.308 0.209; H -1.366 2.354 0.211; H -2.108 1.073 1.212; H -2.517 1.198 -0.525; C 0.461 -1.758 1.070; H 0.390 -2.711 0.528; H -0.147 -1.816 1.988; H 1.515 -1.594 1.366; C 0.571 1.333 1.532; H -0.124 1.463 2.372; H 0.815 2.320 1.105; H 1.509 0.882 1.910"}}, {"species": "MoMe6⁺", "spin": "doublet", "⟨S²⟩_in_ωB97M-V": 0.76, "starts_relaxed": {"by the learned potential": 15, "by DFT": 4}, "in_ωB97X-D3(BJ)": {"parts": [{"part": "Mo", "count": 1, "Hirshfeld_charge_e": 0.84, "Hirshfeld_spin": 0.88}, {"part": "Me", "count": 1, "distances_Å": {"Mo–C": 4.109}, "Hirshfeld_charge_e": 0.05, "Hirshfeld_spin": 0.0}, {"part": "Me", "count": 1, "distances_Å": {"Mo–C": 3.243}, "Hirshfeld_charge_e": 0.05, "Hirshfeld_spin": 0.01}, {"part": "Me", "count": 1, "distances_Å": {"Mo–C": 2.034}, "Hirshfeld_charge_e": 0.03, "Hirshfeld_spin": 0.01}, {"part": "Me", "count": 1, "distances_Å": {"Mo–C": 2.013}, "Hirshfeld_charge_e": 0.04, "Hirshfeld_spin": 0.04}, {"part": "Me", "count": 2, "distances_Å": {"Mo–C": 2.042}, "Hirshfeld_charge_e": -0.01, "Hirshfeld_spin": 0.03}], "angles_degrees": {"C–Mo–C": [20, 69, 79, 81, 92, 101, 105, 114, 118, 167, 173]}, "zero_point_energy_eV": 5.896, "atoms_Å": "Mo 0.000 0.000 0.000; C 1.112 -1.171 -3.779; H 1.871 -1.928 -4.027; H 1.645 -0.277 -3.415; H 0.603 -0.892 -4.713; C 0.118 -1.709 -2.753; H -0.670 -0.968 -2.526; H -0.412 -2.601 -3.121; H 0.625 -2.025 -1.824; C -1.391 -1.420 0.434; H -1.100 -2.047 1.292; H -1.387 -2.032 -0.489; H -2.395 -0.992 0.588; C -0.252 0.895 1.786; H -1.227 1.379 1.953; H 0.508 1.686 1.567; H 0.079 0.322 2.666; C -0.477 1.428 -1.379; H -0.340 2.442 -0.965; H -1.529 1.290 -1.692; H 0.173 1.308 -2.266; C 1.964 -0.557 -0.042; H 2.348 -0.459 -1.074; H 2.044 -1.617 0.264; H 2.570 0.074 0.632"}}, {"species": "MoMe6⁻", "spin": "doublet", "⟨S²⟩_in_ωB97M-V": 0.76, "starts_relaxed": {"by the learned potential": 15, "by DFT": 2}, "in_ωB97X-D3(BJ)": {"parts": [{"part": "Mo", "count": 1, "Hirshfeld_charge_e": 0.64, "Hirshfeld_spin": 0.91}, {"part": "Me", "count": 6, "distances_Å": {"Mo–C": 2.178}, "Hirshfeld_charge_e": -0.27, "Hirshfeld_spin": 0.01}], "angles_degrees": {"C–Mo–C": [79, 84, 132, 137]}, "zero_point_energy_eV": 5.814, "atoms_Å": "Mo 0.000 0.000 0.000; C -0.389 0.442 -2.097; H -0.064 1.487 -2.267; H 0.192 -0.197 -2.787; H -1.459 0.369 -2.359; C 2.021 0.056 -0.811; H 2.140 -0.853 -1.433; H 2.798 0.038 -0.027; H 2.197 0.927 -1.469; C -1.617 -1.441 -0.232; H -1.908 -1.920 0.721; H -1.238 -2.240 -0.898; H -2.517 -1.004 -0.700; C -1.611 1.418 0.370; H -1.256 2.461 0.457; H -2.059 1.142 1.346; H -2.406 1.374 -0.395; C 0.750 -1.682 1.164; H 0.638 -2.651 0.643; H 0.134 -1.732 2.083; H 1.805 -1.558 1.465; C 0.846 1.205 1.605; H 0.137 1.378 2.435; H 1.086 2.194 1.168; H 1.778 0.777 2.016"}}], "notes_on_the_results": {"doubts": ["ωB97M-V is 0.45 eV from CCSD(T) for e⁻ + MoMe6 → MoMe5⁺ (rearranged) + CH3⁻ + e⁻ (and over 0.35 eV for the adiabatic ionisation energy and 1 more threshold), so the main value is unsure.", "CCSD(T) is unsure, since its triples move it by 0.71 eV for e⁻ + MoMe6 → MoMe5⁺ (rearranged) + CH3 + 2 e⁻."]}, "run_times": ["ωB97X-D3(BJ) relaxations of a neutral species, with its vibrations, and its single points in four functionals and with spin–orbit coupling, and its ions at that structure, its Hartree–Fock orbitals and its dipole in small fields, in PySCF, 2 runs (21 to 25 atoms): 1,650 to 2,075 s each on 8 vCPUs (AMD EPYC, Intel Xeon).", "CCSD(T) in a quadruple-zeta basis, in PySCF, 10 runs (21 to 25 atoms): 942 to 17,298 s each on 32 vCPUs (AMD EPYC).", "CCSD(T) in a quadruple-zeta basis, in PySCF, with no result as it ran out of memory, 2 runs: 3,657 to 4,968 s each on 32 vCPUs (AMD EPYC).", "CCSD(T) in a quadruple-zeta basis, in PySCF, with no result as it passed its time limit, 2 runs: 21,604 s each on 60 vCPUs (Intel Xeon).", "search over the ions' shapes, conformers and spins, with the learned potential OrbMol-v2, 3 runs (4 to 25 atoms): 24 to 160 s each on 4 vCPUs (AMD EPYC, Intel Xeon).", "ωB97X-D3(BJ) relaxations of a cation, with its vibrations, and its single points in four functionals and with spin–orbit coupling, in PySCF, 2 runs (21 to 25 atoms): 1,256 to 1,595 s each on 8 vCPUs (AMD EPYC).", "ωB97X-D3(BJ) relaxations of an anion, with its vibrations, and its single points in four functionals and with spin–orbit coupling, in PySCF, 2 runs (21 to 25 atoms): 1,656 to 1,890 s each on 8 vCPUs (AMD EPYC).", "ωB97X-D3(BJ) relaxations of a neutral species, with its vibrations, and its single points in four functionals and with spin–orbit coupling, and its ions at that structure, its Hartree–Fock orbitals and its dipole in small fields, in PySCF (4 atoms): 35 s on 4 vCPUs (AMD EPYC).", "CCSD(T) in a quadruple-zeta basis, in PySCF, 3 runs (4 atoms): 9 to 14 s each on 4 vCPUs (AMD EPYC).", "ωB97X-D3(BJ) relaxations of a cation, with its vibrations, and its single points in four functionals and with spin–orbit coupling, in PySCF (4 atoms): 17 s on 4 vCPUs (AMD EPYC).", "ωB97X-D3(BJ) relaxations of an anion, with its vibrations, and its single points in four functionals and with spin–orbit coupling, in PySCF (4 atoms): 29 s on 4 vCPUs (AMD EPYC)."]}